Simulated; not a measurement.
{"material": "amorphous SiO₂/largely crystalline HfO₂ with an oxide layer of 75% Sc and 25% Ga", "family": "dipole layers between amorphous silica and largely crystalline hafnia", "design": {"dopant": "Ga", "codopant": "Sc", "share": 75}, "added_cations_1e14_per_cm2": {"Ga": 1.81, "Sc": 5.44}, "method": "Learned potentials made this structure. NEP89 quenched the two films, and PET-MAD relaxed them, and then, with every mass set to 25 u, melted the middle of the stack at 5000 K, held it at 3200 K for 4.5 ps, cooled it to 1400 K in 9 ps and then to 100 K, and relaxed it. r²SCAN at 500 eV (PAW, Γ point, dipole correction) then relaxed it for up to 12 steps, towards 0.12 eV/Å. Atoms tagged 0 stayed where the potentials put them, and those tagged 2 moved as one body. The undoped stacks' and crystalline oxides' values were calculated beforehand in the DFT code, with the same PAW files. A threshold shift is the vacuum step of a blank, which is the same stack with a layer of HfO₂, less this stack's.", "check_against_measurements": "This method missed its check: for six elements, differences between mean shifts were 0.32 V off, where 0.25 was allowed and predicting no change gives 0.44. That supports a large change's direction, and not its size. The other quantities are unchecked. No measured shift was compared for Ga. Measured with Sc alone, in other stacks: −0.05 V for a whole film of its oxide, with fixed charge taken out (Adachi et al., ECS Transactions 11(4), 157, 2007).", "limits": "There is no silicon channel, gate metal or fixed charge, and the layer was put at the interface by hand. The potentials have no explicit long-range electrostatics. PET-MAD's energies favour large dipoles more than r²SCAN's do, so it probably exaggerates differences between layers. The slab's free faces can set its gap. The melt's height is fixed by an assumed volume for each oxide, which the added thickness mostly repeats.", "note": "This is one small glass. Its step scatters from glass to glass by 0.6 to 1.2 V, depending on the layer, so only the mean of many is a prediction. A state's shares are as the DFT code divides it among the atoms, and another division would give other shares.", "zero_of_the_shifts": "The blank only adds HfO₂ to HfO₂, which should shift nothing, yet its vacuum step lies 0.26 ± 0.05 V from that of the stack with no layer, for an unknown cause. So the zero of these shifts is unsure by about that much, and those from the blank were mostly more negative than the measured ones. This layer's mean shift is negative from the blank and positive from the stack with no layer, so the calculation doesn't show which way it moves a threshold.", "threshold_shift_of_all_cells_V": {"mean": -0.206, "standard_error": 0.065, "cells": 125, "mean_from_the_stack_with_no_layer": 0.062}, "left_out_of_the_mean_because": "the gap was under 0.2 eV", "r2SCAN": {"vacuum_step_hafnia_less_silica_eV": -3.816, "slab_gap_eV": 0.033, "highest_filled_state_shares": {"Si": 0.04, "O": 0.96, "Hf": 0.0, "Sc": 0.0, "Ga": 0.0}, "lowest_empty_state_shares": {"Si": 0.0, "O": 0.4, "Hf": 0.6, "Sc": 0.0, "Ga": 0.0}, "threshold_shift_V": 1.794, "largest_force_left_eV_per_angstrom": 0.113, "dopants": {"Ga": {"effective_coordination_number": 3.53, "oxygen_bond_angstrom": 1.821, "share_of_its_oxygens_on_Si": 0.38, "share_of_its_oxygens_on_Hf": 0.62}, "Sc": {"effective_coordination_number": 5.05, "oxygen_bond_angstrom": 2.089, "share_of_its_oxygens_on_Si": 0.45, "share_of_its_oxygens_on_Hf": 0.59}}, "Si_O_Si_bridges": 40, "oxygens_on_one_Si": 16, "O_O_bonds": 0}, "structure_from_the_learned_potentials": {"cell_angstrom": [10.5, 10.5, 29.0], "elements": "Si O Si O Si O Si Si O O O Si O Si O O O Si O O O O Si O Si O O O O Si O O O O O O Si Si Si Si Si O O O O O Si O O O O O O O O O Si O O O Si Si O O O Si O Si O O Si Si O O Hf Hf O O Hf O Hf O O O O Hf Hf O Hf O Hf O O Hf O O O O O Hf O Hf O O O O Hf O O O O Hf O O Hf O O Hf Hf O O Hf O Hf Hf O Hf O O O Hf O O O Hf O O O O O O Hf Hf O O O O Sc Ga Sc O O Sc Sc O O Sc O O O Ga O O Sc", "tags": "01010000111111011111110110011001001011101000011110000010000101001101001012122112212112211222111221112121111122121111221112221212122122122212122211111111111111111111", "positions_angstrom": [[3.743, 9.258, 7.514], [5.952, 2.744, 11.538], [0.996, 9.025, 6.672], [3.493, 1.286, 11.914], [5.669, 6.847, 7.68], [3.729, 0.395, 7.727], [1.188, 6.043, 6.353], [9.689, 3.949, 6.122], [9.186, 9.167, 12.697], [4.312, 3.154, 13.599], [7.991, 4.137, 12.722], [8.707, 1.435, 9.586], [1.265, 7.717, 10.501], [1.406, 3.84, 11.165], [6.398, 7.084, 9.105], [8.05, 6.725, 13.659], [5.692, 0.99, 13.391], [7.242, 5.26, 13.714], [0.361, 4.662, 10.189], [9.146, 0.43, 10.823], [4.019, 6.978, 14.253], [1.431, 2.325, 10.56], [3.985, 4.706, 6.474], [9.162, 1.013, 13.667], [5.329, 8.094, 18.692], [5.349, 4.508, 5.549], [6.988, 3.467, 7.382], [8.456, 2.812, 10.445], [6.425, 6.866, 18.992], [10.188, 5.199, 8.787], [9.614, 4.097, 7.749], [2.914, 4.348, 11.348], [8.946, 6.193, 9.072], [3.477, 3.138, 6.713], [0.723, 3.674, 12.717], [4.702, 2.614, 8.794], [5.462, 0.288, 14.821], [8.789, 7.597, 12.518], [4.836, 2.062, 12.505], [4.295, 1.884, 7.41], [7.318, 3.625, 11.294], [2.595, 9.152, 6.365], [4.532, 5.652, 7.725], [8.241, 4.316, 5.416], [0.747, 9.041, 8.283], [7.448, 4.758, 15.253], [1.286, 7.48, 12.084], [8.002, 7.408, 11.137], [10.295, 6.916, 12.568], [8.18, 1.117, 6.378], [0.695, 7.567, 6.006], [9.844, 1.242, 8.387], [0.072, 10.287, 6.184], [0.232, 5.026, 5.535], [1.888, 10.273, 10.345], [2.716, 5.594, 5.949], [6.854, 4.629, 6.231], [5.634, 1.477, 6.598], [7.288, 1.22, 8.789], [10.225, 3.95, 15.364], [9.772, 1.103, 6.736], [9.654, 0.193, 12.343], [5.046, 8.304, 7.177], [3.22, 8.6, 8.907], [7.015, 4.976, 10.461], [7.587, 6.387, 9.936], [6.85, 6.189, 6.741], [1.766, 8.908, 9.518], [0.929, 5.877, 7.964], [10.278, 2.436, 5.938], [1.992, 1.026, 11.312], [7.044, 1.832, 7.293], [10.317, 1.322, 15.974], [2.945, 3.087, 21.571], [5.183, 1.222, 18.173], [1.696, 6.579, 23.157], [5.799, 4.834, 23.581], [2.303, 5.682, 17.717], [2.517, 9.969, 19.408], [0.549, 4.83, 23.584], [1.696, 3.082, 23.157], [1.554, 1.299, 19.575], [8.194, 3.081, 21.572], [4.503, 7.202, 17.576], [2.511, 4.688, 14.804], [9.608, 8.329, 22.053], [6.946, 3.082, 23.158], [4.093, 9.905, 14.636], [2.64, 3.048, 19.418], [0.552, 8.33, 23.578], [4.358, 8.334, 22.053], [5.473, 10.083, 21.768], [4.037, 4.985, 19.822], [5.174, 5.112, 18.118], [6.732, 9.954, 15.283], [0.551, 1.332, 23.58], [8.193, 6.585, 21.571], [9.38, 1.361, 19.842], [8.969, 10.481, 17.733], [8.623, 0.137, 15.571], [2.992, 4.835, 23.529], [8.408, 6.538, 19.369], [0.222, 6.578, 21.768], [4.269, 3.046, 18.012], [4.577, 4.922, 16.255], [0.863, 6.32, 15.782], [8.026, 10.197, 19.404], [8.992, 8.385, 19.844], [0.224, 3.082, 21.767], [2.943, 10.081, 21.57], [1.569, 8.175, 19.333], [9.609, 4.83, 22.054], [9.386, 3.307, 17.782], [9.147, 4.813, 20.024], [0.114, 1.368, 17.983], [6.912, 4.324, 18.518], [8.243, 1.335, 23.529], [1.695, 10.08, 23.155], [3.103, 6.372, 15.922], [1.254, 10.179, 17.632], [2.054, 6.244, 12.741], [9.609, 1.332, 22.054], [5.801, 1.332, 23.583], [6.945, 6.583, 23.156], [8.178, 3.103, 19.435], [2.993, 8.332, 23.528], [2.314, 6.346, 19.625], [2.993, 1.334, 23.523], [6.258, 9.448, 18.559], [8.24, 4.833, 23.526], [4.358, 4.833, 22.054], [1.353, 4.655, 19.802], [8.244, 8.332, 23.529], [8.193, 10.083, 21.572], [0.442, 4.784, 17.213], [5.472, 3.082, 21.769], [2.944, 6.582, 21.571], [5.802, 8.335, 23.58], [2.294, 8.451, 15.822], [0.22, 10.081, 21.768], [1.486, 3.01, 17.67], [4.361, 1.332, 22.052], [6.947, 10.082, 23.158], [5.472, 6.584, 21.766], [4.85, 1.293, 16.03], [4.226, 8.355, 19.886], [7.591, 1.86, 16.136], [3.842, 5.124, 12.949], [8.437, 3.404, 15.935], [2.749, 10.486, 16.15], [9.794, 6.382, 17.902], [2.284, 1.692, 15.126], [3.701, 3.122, 15.499], [0.518, 2.127, 14.258], [5.78, 5.414, 13.118], [1.873, 8.808, 12.797], [0.401, 8.155, 16.8], [3.813, 10.226, 17.875], [4.097, 1.306, 19.901], [6.865, 1.47, 19.246], [3.124, 8.508, 14.03], [0.776, 0.724, 12.481], [9.676, 8.931, 15.659], [0.634, 5.305, 13.945]]}, "structure_after_r2SCAN": {"cell_angstrom": [10.5, 10.5, 29.0], "elements": "Si O Si O Si O Si Si O O O Si O Si O O O Si O O O O Si O Si O O O O Si O O O O O O Si Si Si Si Si O O O O O Si O O O O O O O O O Si O O O Si Si O O O Si O Si O O Si Si O O Hf Hf O O Hf O Hf O O O O Hf Hf O Hf O Hf O O Hf O O O O O Hf O Hf O O O O Hf O O O O Hf O O Hf O O Hf Hf O O Hf O Hf Hf O Hf O O O Hf O O O Hf O O O O O O Hf Hf O O O O Sc Ga Sc O O Sc Sc O O Sc O O O Ga O O Sc", "tags": "01010000111111011111110110011001001011101000011110000010000101001101001012122112212112211222111221112121111122121111221112221212122122122212122211111111111111111111", "positions_angstrom": [[3.743, 9.258, 7.514], [5.903, 2.747, 11.5], [0.996, 9.025, 6.672], [3.386, 1.306, 11.868], [5.669, 6.847, 7.68], [3.729, 0.395, 7.727], [1.188, 6.043, 6.353], [9.689, 3.949, 6.122], [9.092, 9.14, 12.685], [4.236, 3.178, 13.519], [7.89, 4.143, 12.707], [8.696, 1.406, 9.557], [1.227, 7.639, 10.408], [1.346, 3.782, 11.088], [6.398, 7.084, 9.105], [7.979, 6.721, 13.644], [5.547, 0.964, 13.296], [7.099, 5.3, 13.619], [0.317, 4.669, 10.193], [9.098, 0.302, 10.716], [3.869, 6.966, 14.149], [1.324, 2.274, 10.478], [3.985, 4.706, 6.474], [8.989, 1.016, 13.485], [4.949, 8.143, 18.478], [5.349, 4.508, 5.549], [6.988, 3.467, 7.382], [8.466, 2.726, 10.519], [6.051, 6.944, 18.805], [10.188, 5.199, 8.787], [9.614, 4.097, 7.749], [2.855, 4.263, 11.288], [8.946, 6.193, 9.072], [3.477, 3.138, 6.713], [0.622, 3.623, 12.616], [4.702, 2.614, 8.794], [5.246, 0.27, 14.709], [8.688, 7.579, 12.476], [4.744, 2.08, 12.408], [4.295, 1.884, 7.41], [7.285, 3.585, 11.249], [2.595, 9.152, 6.365], [4.532, 5.652, 7.725], [8.241, 4.316, 5.416], [0.747, 9.041, 8.283], [7.204, 4.797, 15.168], [1.169, 7.421, 11.978], [7.894, 7.382, 11.12], [10.175, 6.875, 12.448], [8.18, 1.117, 6.378], [0.695, 7.567, 6.006], [9.844, 1.242, 8.387], [0.072, 10.287, 6.184], [0.232, 5.026, 5.535], [1.848, 10.202, 10.368], [2.716, 5.594, 5.949], [6.854, 4.629, 6.231], [5.634, 1.477, 6.598], [7.288, 1.22, 8.789], [9.983, 3.915, 15.179], [9.772, 1.103, 6.736], [9.565, 0.143, 12.238], [5.046, 8.304, 7.177], [3.22, 8.6, 8.907], [7.037, 4.919, 10.388], [7.572, 6.353, 9.898], [6.85, 6.189, 6.741], [1.762, 8.869, 9.491], [0.929, 5.877, 7.964], [10.278, 2.436, 5.938], [1.911, 1.003, 11.248], [7.044, 1.832, 7.293], [10.095, 1.264, 15.788], [2.527, 3.087, 21.347], [4.83, 1.186, 17.989], [1.278, 6.579, 22.933], [5.381, 4.834, 23.357], [2.058, 5.597, 17.529], [2.136, 9.956, 19.178], [0.132, 4.83, 23.36], [1.279, 3.082, 22.933], [1.187, 1.29, 19.374], [7.776, 3.081, 21.348], [4.135, 7.23, 17.383], [2.288, 4.655, 14.674], [9.19, 8.329, 21.829], [6.528, 3.082, 22.934], [3.852, 9.925, 14.524], [2.296, 3.032, 19.183], [0.134, 8.33, 23.354], [3.941, 8.334, 21.829], [5.056, 10.083, 21.544], [3.652, 4.979, 19.638], [4.837, 5.156, 17.948], [6.484, 9.885, 15.182], [0.134, 1.332, 23.356], [7.775, 6.585, 21.347], [9.004, 1.355, 19.645], [8.614, 10.504, 17.521], [8.381, 0.106, 15.333], [2.575, 4.835, 23.305], [8.034, 6.508, 19.124], [-0.196, 6.578, 21.544], [3.963, 3.055, 17.83], [4.352, 4.946, 16.087], [0.601, 6.279, 15.628], [7.668, 10.206, 19.171], [8.586, 8.373, 19.611], [-0.194, 3.082, 21.543], [2.525, 10.081, 21.346], [1.196, 8.134, 19.038], [9.191, 4.83, 21.83], [9.064, 3.28, 17.582], [8.798, 4.815, 19.817], [-0.23, 1.359, 17.784], [6.624, 4.465, 18.376], [7.826, 1.335, 23.305], [1.277, 10.08, 22.93], [2.826, 6.36, 15.735], [0.9, 10.148, 17.448], [1.923, 6.188, 12.65], [9.191, 1.332, 21.83], [5.383, 1.332, 23.359], [6.527, 6.583, 22.932], [7.834, 3.121, 19.208], [2.576, 8.332, 23.304], [1.917, 6.304, 19.405], [2.575, 1.334, 23.298], [5.85, 9.521, 18.353], [7.822, 4.833, 23.302], [3.941, 4.833, 21.83], [0.943, 4.622, 19.534], [7.826, 8.332, 23.305], [7.775, 10.083, 21.348], [0.154, 4.761, 17.033], [5.055, 3.082, 21.545], [2.526, 6.582, 21.347], [5.384, 8.335, 23.356], [2.027, 8.418, 15.646], [-0.198, 10.081, 21.544], [1.172, 2.972, 17.458], [3.943, 1.332, 21.828], [6.529, 10.082, 22.934], [5.054, 6.584, 21.542], [4.664, 1.305, 15.897], [3.839, 8.389, 19.668], [7.381, 1.838, 15.829], [3.755, 5.125, 12.822], [8.191, 3.39, 15.68], [2.374, 10.46, 15.938], [9.509, 6.365, 17.739], [2.074, 1.708, 14.976], [3.493, 3.127, 15.364], [0.318, 2.118, 14.09], [5.684, 5.505, 12.95], [1.686, 8.756, 12.711], [0.134, 8.11, 16.681], [3.429, 10.231, 17.658], [3.711, 1.296, 19.695], [6.52, 1.506, 19.003], [2.982, 8.487, 13.886], [0.671, 0.695, 12.414], [9.418, 8.903, 15.544], [0.433, 5.269, 13.782]]}, "run_times": ["melt and quench of 2 cells with the learned potential PET-MAD, 64 runs (164 atoms): 4,152 to 5,146 s each on 4 vCPUs (AMD EPYC).", "r²SCAN relaxation, 127 runs (164 atoms): 97 to 1,127 s each on 16 vCPUs (AMD EPYC, Intel Xeon).", "HSE06 single point, 4 runs (164 atoms): 407 to 981 s each on 16 vCPUs (AMD EPYC, Intel Xeon)."]}